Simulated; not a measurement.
{"formula": "RbBa2V2F11", "space_group": "I4/mmm", "property": "magnetic ordering temperature, exchange couplings and magnons", "method": {"name": "r²SCAN+U (U = 1 eV on V) fit to collinear orders' energies, with a classical Monte Carlo", "program": "The DFT code and UppASD 6.0.2", "known_error": "On oxides and fluorides with a U it was mostly too low, and came within a quarter of the measured ordering temperature for 7 of 9 in our first test but only 1 of 11 in a second, where it gave 0.1 to 2 times the measured one, and it was far too high for a ferromagnetic iodide."}, "notes": ["The couplings are from the energies of collinear orders, with the relaxed crystal held. 11 runs were made, in cells of up to 32 atoms. The k-meshes have 16 to 32 points.", "The Curie–Weiss temperature is much rougher than an ordering temperature, and can have the wrong sign where couplings compete.", "A coupling's neighbours are the number of such pairs that an atom of its first site has, on average.", "With the same couplings, quantum spins S would have mean-field and Curie–Weiss temperatures (S + 1)/S times as large as these classical ones.", "With a U the couplings and magnons may still be too strong. Classical spins order too low, which can hide that in the temperature.", "The remaining notes are on the crystal's structure and ground state.", "In our tests on five chlorides and bromides, the gap in r²SCAN with a U was up to 1.5 eV too narrow. We have tested no fluoride, whose gap may be several eV too narrow.", "r²SCAN+U can choose the wrong magnetic order, or give one to a crystal that really has none."], "values": {"neel_temperature_K": null, "mean_field_temperature_K": null, "curie_weiss_temperature_K": -51, "model_keeps_the_order": true, "magnon_bandwidth_meV": null, "mean_spins_with_what_they_induce_μB": {"V": 2.0}, "chief_couplings": [{"pair": "V–V", "distance_Å": 3.89, "neighbours": 1, "spins": "opposed", "J_meV": -13.1}, {"pair": "V–V", "distance_Å": 5.78, "neighbours": 4, "spins": "opposed", "J_meV": -0.03}, {"pair": "V–V", "distance_Å": 5.85, "neighbours": 4, "spins": "parallel", "J_meV": 0.0}, {"pair": "V–V", "distance_Å": 7.03, "neighbours": 4, "spins": "opposed", "J_meV": 0.0}]}, "structure": {"cell": {"a": 5.852, "c": 15.851}, "sites": [["Rb", "2a", 0, 0, 0], ["Ba", "4d", 0, 0.5, 0.25], ["V", "4e", 0, 0, 0.3772], ["F", "2b", 0, 0, 0.5], ["F", "4e", 0, 0, 0.2519], ["F", "16m", 0.2312, 0.2312, 0.3681]], "relaxed_in": "r²SCAN+U (U = 1 eV on V)", "starting_structure": "a calculated one, made by putting other elements into a structure from the Materials Project or the Crystallography Open Database and relaxing it with the learned potential PET-OMat"}, "ground_state": {"method": "r²SCAN+U", "program": "dft", "energy_above_hull_meV_per_atom": 17, "magnetic_order": "antiferromagnetic"}, "notes_on_the_results": {"notes": ["They are fitted to E = −Σ J e·e over pairs of unit vectors, so a positive J favours parallel spins. There are 4 couplings, out to 7.0 Å, which take in those of longer bonds. The fit misses the energies by 0.00 meV per spin, where those energies span 13 meV per spin.", "All of one atom's couplings add up to: V +13.2 meV. In such a sum each counts as positive where it favours this order. In the model, parallel spins lie 13 meV per spin above this order, with the structure held.", "In the model this order is stable against every small turn, so no spiral, canting or other order lies lower.", "In a classical Monte Carlo (UppASD) it is disordered even at a twenty-fifth of the 51 K of mean field, so no ordering temperature or magnons are given. Its couplings of over a twentieth of the strongest join the spins only into small groups."]}, "run_times": {"this_property": ["r²SCAN+U single point, 8 runs (spin-polarised): from 17 s (16 atoms, 32 k-points) to 53 s (32 atoms, 16 k-points) on 4 vCPUs (Intel Xeon), summing to 5.2 min.", "r²SCAN+U single point, 3 runs (32 atoms, 25 k-points, spin-polarised): 7 to 19 s each on 16 vCPUs, summing to 44 s.", "UppASD, classical Heisenberg Monte Carlo temperature scan with the model's ground state and spin waves (2 spins and 13 couplings per cell, supercells of some thousands of spins): 7 s on 16 vCPUs (AMD EPYC).", "Together these used 35 vCPU-minutes."]}}